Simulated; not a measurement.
{"formula": "Sr6Ga5N", "space_group": "R-3c", "property": "plasma frequency and Fermi velocity", "method": {"name": "r²SCAN", "program": "The DFT code and BoltzTraP2 26.3.1", "known_error": "In our tests on 28 metals, its plasma frequencies missed the measured ones by 13% in the median and were mostly too high, most of all in the magnets Fe and FeSn, at 1.7 and 2.6 times the measured."}, "notes": ["BoltzTraP2 interpolated the bands from 290 irreducible k-points. The sums over the Fermi surface are at 300 K, without spin–orbit coupling. The plasma frequency is Drude's, unscreened. All electrons are taken to have one mean free path λ, which isn't calculated. Correlations that make electrons heavier are left out."], "structure": {"cell": {"a": 7.552, "c": 40.238}, "sites": [["Sr", "36f", 0.0127, 0.4454, 0.2027], ["Ga", "12c", 0, 0, 0.1953], ["Ga", "18e", 0.7931, 0, 0.25], ["N", "6b", 0, 0, 0]], "relaxed_in": "r²SCAN", "starting_structure": "a calculated one from the Materials Project"}, "values": {"plasma_frequency_eV": 1.8, "rms_fermi_velocity_1e5_m_per_s": 2.4, "resistivity_times_mean_free_path_1e-16_ohm_m2": 40.9, "lowest_plasma_frequency_eV": 1.64, "highest_plasma_frequency_eV": 2.09, "resistivity_times_mean_free_path_along_best_axis_1e-16_ohm_m2": 32.9, "resistivity_times_mean_free_path_along_worst_axis_1e-16_ohm_m2": 46.6}, "ground_state": {"method": "r²SCAN", "program": "dft", "energy_above_hull_meV_per_atom": 0, "magnetic_order": "none"}, "notes_on_the_results": {"notes": ["The plasma frequency is 1.64 eV in the ab plane and 2.09 along c, with a root mean square of 1.80.", "The resistivity times λ is 46.6 × 10⁻¹⁶ Ω m² in the ab plane and 32.9 along c, with a harmonic mean of 40.9."]}, "run_times": {"this_property": ["r²SCAN single point with band energies, 7 runs (24 atoms, 81 k-points): from 14 s (bands at 16 k-points) to 1.8 min (bands at 320 k-points) on 16 vCPUs (AMD EPYC), summing to 7.0 min.", "BoltzTraP2, band interpolation and Boltzmann transport, 4 runs (24 atoms, 6 bands): from 2 s (16 irreducible k-points) to 4 s (290 irreducible k-points) on 4 vCPUs, summing to 11 s.", "Together these used 1.9 vCPU-hours."]}}